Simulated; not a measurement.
{"formula": "SrCu2GeS4", "space_group": "P3_221", "property": "spin–orbit splittings at the band edges", "method": {"name": "r²SCAN with spin–orbit coupling", "program": "our DFT code", "known_error": "In our tests on 11 semiconductors with no atom heavier than tellurium, r²SCAN's split-off energies were typically 5% under the measured ones (in Carrier and Wei, arXiv:cond-mat/0403409), while its gaps are usually too narrow, and its spin splittings have had only one test against measurement (Sakano et al., arXiv:1205.3005)."}, "notes": ["The bands, and so the gap, were made self-consistent with spin–orbit coupling, with no atom moved.", "Coordinates of k are in the reciprocal axes of the conventional cell.", "The remaining notes are on the crystal's structure and ground state.", "r²SCAN puts Cu's and Ag's filled d levels too high, so such a compound's gap is typically 0.6 to 1.1 eV too narrow, and can close."], "structure": {"cell": {"a": 6.138, "c": 15.208}, "sites": [["Sr", "3a", 0.4454, 0, "2/3"], ["Cu", "6c", 0.0752, 0.4237, 0.5782], ["Ge", "3b", 0.2854, 0, "1/6"], ["S", "6c", 0.0371, 0.5277, 0.948], ["S", "6c", 0.1022, 0.7674, 0.5022]], "relaxed_in": "r²SCAN", "starting_structure": "a measured one from the Crystallography Open Database"}, "values": {"r²SCAN_gap_without_the_coupling_eV": 1.53, "r²SCAN_gap_with_the_coupling_eV": 1.51, "valence_top_at": "near k = (0, 0, 0.17)", "conduction_bottom_at": "K", "valence_spin_splitting_meV": 30, "valence_spin_splitting_coefficient_α_eV_Å": 0.33, "conduction_spin_splitting_meV": 0}, "measured": ["Measured on Cu2SrGeS4 (trigonal): band gap 2.8 eV."], "ground_state": {"method": "r²SCAN", "program": "our DFT code", "energy_above_hull_meV_per_atom": 0, "magnetic_order": "none"}, "notes_on_the_results": {"notes": ["Without the coupling, neither edge is a threefold level that lies clear of the other bands, so no split-off energy is given.", "Spins at the valence edge: the band's two branches lie 30 meV apart. The edge lies 0.069 Å⁻¹ from Γ, where time reversal makes them meet, and 8.9 meV higher than the band there. Near Γ they part by 2αk, with a linear coefficient α of 0.33 eV Å along [0 0 1] and next to nothing across it. The spins keep mostly to one axis, along [0 0 1]. Their component along it makes up 100% of their squared length, with each direction of k weighted by its splitting squared. By the same measure, Rashba's pattern makes up 0%.", "Spins at the conduction edge: the band's two branches lie within 1 meV of each other. The edge is a valley away from the k-points at which time reversal makes them meet, so it has no linear coefficient.", "The remaining notes are on the crystal's structure and ground state.", "The crystal's relaxation began in space group P3_2 with 24 atoms in the primitive cell, and ended within 0.03 Å of the higher symmetry of space group P3_221.", "An estimate puts this formula's other structure higher. It rests on a stored DFT result in ABINIT's r²SCAN, shifted by a fit to the scale of our DFT code's r²SCAN. Only the shift depends on a structure that a learned potential relaxed."]}, "run_times": {"this_property": ["Our DFT code, r²SCAN+SOC single point with band energies (24 atoms, 32 k-points, with a search for the band edges over many further k-points): 89 s on 16 vCPUs (AMD EPYC)."]}}